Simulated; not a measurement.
{"formula": "Cs2SnS3", "space_group": "C2/m", "property": "lattice thermal conductivity", "of": {"temperature_K": 600}, "method": {"name": "the phonons' Boltzmann equation with three-phonon, four-phonon and isotope scattering, and wave-like tunnelling between branches, on forces from r²SCAN+rVV10", "program": "The DFT code, phono3py 4.13 and FourPhonon 1.3, with our own scripts for the force constants", "known_error": "In our tests near 300 K, some in PBEsol, crystals that were too anharmonic for this method or had imaginary modes came out at 0.3 to 4 times the measured value."}, "notes": ["The crystal is taken as perfectly ordered, and any mixing of its elements on one kind of site, as in a solid solution, would usually lower the conductivity, and greatly if their masses differ widely.", "An element's sites are numbered in the order in which the structure lists them.", "Wavevectors q are in the reciprocal axes of the conventional cell.", "The values leave out spin–orbit coupling.", "The remaining notes are on the crystal's structure and ground state.", "The gap in r²SCAN+rVV10 is typically 20 to 30% too narrow, by our tests."], "caution": "Some of these results are doubtful; see the notes after them.", "values": {"conductivity_W_per_m_K": null}, "structure": {"cell": {"a": 14.172, "b": 7.244, "c": 10.157, "beta": 124.76}, "sites": [["Cs", "4i", 0.0808, 0, 0.3609], ["Cs", "4i", 0.307, 0, 0.1848], ["Sn", "4i", 0.3787, 0, 0.811], ["S", "4g", 0, 0.25, 0], ["S", "4i", 0.1995, 0, 0.7726], ["S", "4i", 0.3862, 0, 0.5869]], "relaxed_in": "r²SCAN+rVV10", "starting_structure": "a calculated one, made by putting other elements into a structure from the Materials Project or the Crystallography Open Database and relaxing it with the learned potential PET-OMat"}, "ground_state": {"method": "r²SCAN+rVV10", "program": "dft", "energy_above_hull_meV_per_atom": 0, "magnetic_order": "none"}, "notes_on_the_results": {"notes": ["The conductivity isn't settled, since in displacements as large as thermal motion's at 600 K the cubic forces are 31.2% of the harmonic ones, and we trust force constants of the lattice at rest only up to 30%. The fitted force constants give no imaginary phonon.", "Its phonons' widths are on average 17.6% of their frequencies, counting none as over 100%, where we trust this perturbation theory only up to 8%. Without four-phonon scattering, whose calculated rates are unsure once they are so high, the mean width would be 9.6%. The solution itself came to 0.31 W/(m K), as a mean over directions. That and the figures below may be far off, and count as no values. In our tests, crystals that were too anharmonic mostly came out at 0.4 to 0.9 times their measured conductivities, but CuI at 4 times. The force constants were fitted to the forces in 118 randomly displaced supercells, with Born charges found by perturbation theory with r²SCAN.", "By direction, the solution came to 0.28 W/(m K) along a, 0.31 along b and 0.27 along c, and its principal values are 0.25, 0.31 and 0.35. The lowest lies 21° from c.", "The heat capacity is 1.14 MJ/(m³ K). In displacements as large as classical thermal motion's, the cubic forces are 31% of the harmonic ones. The strongest bonds set that figure, which says little of a loosely held atom. Over all the modes, most of which carry little heat, the phonons' widths are on average 17.6% of their frequencies, and would be 9.6% without four-phonon scattering. Four-phonon collisions make 42% of the scattering of those that carry the heat.", "Half of the heat is carried by phonons below 24 cm⁻¹, and nine tenths below 71, in a spectrum that reaches 411 and whose widest gap runs from 181 to 261. Half is carried by free paths of over 2.6 nm, in modes that hold 1.5% of the heat capacity. Half is carried by phonons that are faster than 1.6 km/s, and half by those that live longer than 1.6 ps. These medians follow whichever modes still carry the heat, so more scattering can raise them.", "By frequency, in steps of 50 cm⁻¹ from zero, the shares of the heat are 83, 9, 1, 1, 0 and 1%, with 5% above 300. By branch, counted from the lowest at each wavevector, the first 6 carry 23, 26, 17, 5, 3 and 3%, and the other 30 together 23%.", "These are the 8 modes with the largest shares of the heat on this mesh of 770 wavevectors, each with its number of equivalent wavevectors, its frequency, speed and lifetime, and their joint share: branch 3 at q = (1/5, 1/11, −1/7), ×4, 16 cm⁻¹, 2.4 km/s, 6.8 ps, 2.0%; branch 3 at q = (0, 1/11, 0), ×2, 13 cm⁻¹, 3.1 km/s, 7.6 ps, 1.8%; branch 2 at q = (2/5, 1/11, −1/7), ×4, 15 cm⁻¹, 2.3 km/s, 5.7 ps, 1.4%; branch 2 at q = (1/5, 1/11, 0), ×4, 13 cm⁻¹, 2.4 km/s, 4.2 ps, 1.4%; branch 1 at q = (1/5, 1/11, 0), ×4, 9 cm⁻¹, 1.7 km/s, 7.9 ps, 1.3%; branch 2 at q = (0, 1/11, 1/7), ×4, 13 cm⁻¹, 2.4 km/s, 4.0 ps, 1.3%; branch 2 at q = (1/5, 0, 0), ×2, 8 cm⁻¹, 1.9 km/s, 10.0 ps, 1.2%; branch 3 at q = (1/5, 0, 0), ×2, 18 cm⁻¹, 2.9 km/s, 4.2 ps, 1.2%. The modes nearest Γ also stand for the longer waves that the mesh misses, so their shares, and those of the lowest frequencies, depend on the mesh. The four-phonon rates are sampled at random, so the lifetime and share of a mode that is scattered mostly that way can be far off.", "It would be 48% higher without four-phonon scattering, the same with one isotope of each element, and 1% lower by relaxation times, which treat every collision as resisting the flow. Tunnelling between modes gives 52% of it, or 0.16 W/(m K), which is left out of the shares of the heat above. Our own correction for the longest sound waves, which phono3py's mesh samples poorly, gives 4% of the conductivity. In grains of 100 nm, whose walls scatter every phonon, it is 0.30 W/(m K), or 97% as much. That includes 0.16 W/(m K) of tunnelling, which was calculated again with the walls' scattering added to the modes' widths. Of the heat in those grains, tunnelling aside, half is carried below 25 cm⁻¹ and nine tenths below 74, and the lowest three branches carry 64%. With tunnelling, the conductivity within such a grain is 0.28 W/(m K) along a, 0.30 along b and 0.26 along c. Tunnelling isn't calculated again for the mean values without four-phonon scattering and with one isotope of each element, but is held at 0.16 W/(m K).", "By the fitted force constants, the lowest optical mode at Γ is 21 cm⁻¹, moving the atoms mostly along b, with 57% of its kinetic energy on Cs (56% on Cs2) and 35% on S (21% on S2 and 14% on S1); and the lowest mode of the waves that double the cell, at q = (0, 0, 1/2), is 15 cm⁻¹, moving the atoms mostly along b, with 57% of its kinetic energy on Cs (45% on Cs2 and 13% on Cs1), 31% on S (18% on S2 and 11% on S1) and 12% on Sn. Under 40 cm⁻¹ the fit can be off by tens of cm⁻¹, and can hide a weak instability. A mode can be low because its atoms are heavy, so these shares needn't show which atom is held most loosely.", "At 600 K its phonons are strongly damped. Heat then also shifts their frequencies, which is left out, and can change the value by a third or more.", "A separate calculation of its harmonic spectrum, by frozen waves, found no imaginary mode at its own wavevectors."]}, "run_times": {"this_property": ["Drawing of randomly displaced supercells: 1 s on 4 vCPUs (AMD EPYC).", "r²SCAN+rVV10 single point, 122 runs: from 6 s (36 atoms, 4 k-points) to 63 s (60 atoms, 6 k-points) on 16 vCPUs, summing to 34 min.", "r²SCAN DFPT permittivity and Born charges with their ground state (12 atoms, 45 k-points, further k-points of its own for the field's response): 25 s on 16 vCPUs (Intel Xeon).", "phono3py and FourPhonon, phonon Boltzmann transport with three-phonon scattering and randomly sampled four-phonon processes, after a fit of force constants to given forces (12 atoms, 770 three-phonon q-points): 5.6 min on 16 vCPUs (Intel Xeon).", "Together these used 11 vCPU-hours."]}}